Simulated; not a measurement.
{"formula": "K2ZrGe2O7", "space_group": "C2/c", "property": "point defect", "of": {"defect": "Nb on Zr's site"}, "method": {"name": "r²SCAN supercell at one k-point, searched from several starting structures in PBEsol, relaxed in VASP, given its energies by single points in our DFT code, corrected for its size, and set against HSE06's band edges", "program": "VASP 6.6.1 for the supercells' structures, with our DFT code for their energies, our DFT code for the band edges and the permittivity, and pydefect 0.10.1 for the correction", "known_error": "Twenty donors' levels were 0.15 eV from measured ones on average, but the seven deeper than 0.1 eV were 0.4 off and the worst 1.4; formation energies were 0.5 eV off for Schottky and Frenkel pairs, nearly all in halides, and a like calculation of neutral oxygen vacancies was 0.8 eV off. All those tests but the oxygen vacancies' had VASP's energies for the supercells, and not our DFT code's. The cells weren't relaxed again in our DFT code, which would usually change the energies only slightly. A capture's relaxation and emission peak are more sensitive to that."}, "notes": ["Charges from +1 to −3 were calculated, in a supercell of 72 atoms whose images lie 9.7 Å apart. There, at one mean-value k-point, away from Γ, VASP relaxed 22 defect structures with PBEsol, and then, with r²SCAN, the best at each charge that the defect held. A relaxation stops, often at its first step in the second functional, once it is predicted to gain under 4 meV more in the first or 8 meV in the second, and that gain is counted. One that runs out of steps may have up to 50 meV left. The size correction (after Kumagai and Oba) uses a static permittivity of 10.4 to 13.9 by axis.", "The remaining notes are on the crystal's structure and ground state.", "The gap in r²SCAN is typically 20 to 30% too narrow, by our tests."], "caution": "Some of these results are doubtful; see the notes after them.", "values": {"host_band_gap_eV": 5.94, "stable_charges": [1, 0, -1, -3], "transition_levels": [{"charges": "+1/0", "above_valence_band_eV": 4.33, "below_conduction_band_eV": 1.61}, {"charges": "0/-1", "above_valence_band_eV": 5.03, "below_conduction_band_eV": 0.91}, {"charges": "-1/-3", "above_valence_band_eV": 5.04, "below_conduction_band_eV": 0.9}], "formation_energy_with_fermi_level_at_valence_band_top_eV": {"+1": -3.13, "0": 1.2, "-1": 6.23, "-2": 11.74, "-3": 16.31}, "formation_energy_with_fermi_level_in_mid_gap_eV": -0.16, "growth_for_these_energies": {"favours_the_defect": "most", "chemical_potentials_from_elements_at_0_K_eV": {"Nb": -3.64, "Zr": -5.8}, "in_equilibrium_with": ["solid K₂Ge₄O₉", "solid K₂Ge₄O₇ (structure by analogy)", "solid KNbO₃ from the Materials Project"]}, "unpaired_electrons": {"+1": 0, "0": 1, "-1": 0, "-3": 0}, "capture_of_a_carrier": {"charge_before": 0, "captures": "hole", "zero_phonon_line_eV": 4.34, "relaxation_energy_eV": 0.96, "mean_phonon_energy_meV": 84, "huang_rhys_factor": 11.4, "classical_barrier_to_nonradiative_capture_eV": 2.96, "emission_peak_if_radiative_eV": 3.37, "emission_width_at_300_K_eV": 0.7}}, "structure": {"cell": {"a": 9.992, "b": 5.56, "c": 12.964, "beta": 105.21}, "sites": [["K", "8f", 0.1502, 0.2088, 0.6795], ["Zr", "4c", 0.25, 0.25, 0], ["Ge", "8f", 0.0363, 0.2811, 0.3781], ["O", "4e", 0, 0.1391, 0.25], ["O", "8f", 0.1221, 0.4488, 0.8716], ["O", "8f", 0.1268, 0.3404, 0.1022], ["O", "8f", 0.1319, 0.0599, 0.4587]], "relaxed_in": "r²SCAN", "starting_structure": "a measured one from the Crystallography Open Database"}, "ground_state": {"method": "r²SCAN", "program": "our DFT code", "energy_above_hull_meV_per_atom": 0, "magnetic_order": "none"}, "notes_on_the_results": {"notes": ["Aligned by the mean electrostatic potential, HSE06's valence-band top lies 0.79 eV below r²SCAN's, and its conduction-band bottom 0.32 eV above r²SCAN's, whose gap is 4.83 eV with the supercell's settings. Unless it is said below, a deep level stays put while those edges move, so its depth changes by that edge's shift.", "The formation energies and levels are from single points in our DFT code with r²SCAN, at the same k-point, on the structures that VASP relaxed: the perfect cell's and the defect's at charges of +1, 0, −1, −2 and −3. The elements' energies are our DFT code's too, as the chemical potentials are. The structures, the spins, the orbitals that decide which states count and the relaxation that follows a capture are VASP's. So are r²SCAN's own gap and band edges above, and the energy by which the perfect crystal traps a carrier, which therefore compares only roughly with the energies here.", "The level (−1/−3) takes more than one electron at once (negative U), and there the charge −2 lies 0.47 eV higher.", "At a charge of +1, it has 6 O at 1.99 to 2.04 Å, where Zr had 6 O at 2.08 to 2.12 Å. At a charge of 0, with one unpaired electron and 90% of the atoms' spin on one Nb, it has 6 O at 2.07 to 2.09 Å, where Zr had 6 O at 2.08 to 2.12 Å. At a charge of −1, it has 6 O at 1.98 to 2.12 Å, where Zr had 6 O at 2.08 to 2.12 Å, and one O atom has moved 2.2 Å off its site. At a charge of −3, it has 6 O at 1.78 to 2.21 Å, where Zr had 6 O at 2.08 to 2.12 Å, and lies 0.3 Å off the site, and one O atom has moved 2.3 Å off its site.", "At a charge of 0 the defect can capture a hole from the valence-band top, which frees 4.34 eV. The atoms then move, by 2.0 amu^½ Å in mass-weighted distance, and give 0.96 eV to phonons, so the emission peaks at 3.37 eV. Of that relaxation, 0.39 eV is the correction for the cell's size, mostly for the ions' polarisation beyond it. The motion and its forces are only those within the cell. By the forces that set off that motion, the phonons' mean energy is 84 meV, and so the Huang–Rhys factor is 11. That makes the band 0.67 eV wide at half its height in the cold, and 0.70 eV at 300 K. The two states' parabolas cross 3.0 eV up, which is the classical barrier to capture without light. Any error in HSE06's gap passes into these energies. Stiff modes rule the phonons' mean energy, so the Huang–Rhys factor is a lower bound. This isn't the light of a transition within Nb's own d or f shells, which wasn't calculated. The hole is taken from its band's edge, though by this method it first traps itself in this crystal, by 1.11 eV, which would lower the zero-phonon line by as much. In our tests in GaN, this method's emission peaks were 0.15 to 0.9 eV too low.", "At a charge of +1 and −3 at least one starting structure didn't settle, or rearranged the whole cell, and is left out. Where Nb has a partly filled d or f shell, its levels are less sure, since r²SCAN misplaces such a shell.", "O₂ is taken as no richer than at 1000 K and 1 bar, and all else is at 0 K. With the Fermi level less than 3.13 eV above the valence-band top, or less than 0.50 eV below the conduction-band bottom, its energy is below zero, so it would form until it had pushed the Fermi level back.", "The size correction reaches 1.6 eV, so the energy at a charge of −3 is less sure. Each charge's spin was chosen at a k-point that splits degenerate levels, and in PBEsol unless another came close there, so a higher one may be the true one. Only the nearest neighbours are listed, so longer bonds may be left out. HSE06 often makes so wide a gap too narrow, by a few tenths of an eV or, in the widest, by over 2 eV, so levels may lie further from one edge or both than is given, and one just inside the true gap may be missed. The edges' error also passes into the formation energies of charged states, and of those with a shallow or localised carrier."]}, "run_times": {"this_property": ["Our DFT code, r²SCAN single point, 7 runs: from 12 s (24 atoms, 32 k-points) to 2.3 min (72 atoms, 1 k-point, spin-polarised) on 4 vCPUs, summing to 6.6 min.", "Our DFT code, HSE06 single point with band energies (24 atoms, 15 k-points, bands at 2 k-points): 73 s on 16 vCPUs (Intel Xeon).", "Our DFT code, r²SCAN single point with band energies (24 atoms, 54 k-points, bands at 4 k-points): 30 s on 4 vCPUs (Intel Xeon).", "Our DFT code, r²SCAN DFPT Γ-point phonons, permittivity and Born charges with their ground state (24 atoms, 32 k-points, further k-points of its own for the field's response): 41 s on 16 vCPUs (AMD EPYC).", "pydefect, finite-size charge corrections, 26 runs: 2 to 4 s each on 4 vCPUs, summing to 66 s.", "Its runs, timed or not, include those on the perfect crystal, and any on an element, but not those behind its hull of competing phases."]}}